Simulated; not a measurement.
{"formula": "Sr2Rh3Ge2", "space_group": "Pmma", "property": "relaxed structure and formation energy", "method": {"name": "r²SCAN", "program": "dft", "known_error": "On alloys and other crystals with few anions or none in our tests, it missed measured formation enthalpies by 0.05 eV per atom and volumes by 1.5% on average. Its competing phases and elements may have used any of our builds. Put on one zero, their energies agreed within 0.13 meV per atom in nine of ten, but about one magnetic run in fifty ended in another state."}, "notes": ["A learned potential took the relaxation's first steps, and DFT finished it. No distortion of lower symmetry was looked for, except any that an order of spins or orbitals brings, so the crystal may be unstable against one.", "The hull is built from a list of measured and predicted phases of these elements, in the same method. Most of those were relaxed by a learned potential and then loosely by DFT, which in a few left the potential's cell as it was.", "In our tests the cohesive energies of 22 transition metals missed by 0.4 eV per atom on average, and a compound carries its elements' errors in proportion.", "The states at the Fermi level are averaged over about 0.1 eV.", "A label such as Sr1 counts that element's sites, in the structure's order.", "The formation energy is relative to fcc Sr (ferromagnetic in r²SCAN, unlike the real metal; the moments lower that metal by about 8 meV per Sr atom), fcc Rh and diamond Ge.", "Our list of phases has no other structure of this formula, so none was compared."], "structure": {"cell": {"a": 10.074, "b": 4.111, "c": 7.345}, "sites": [["Sr", "2a", 0, 0, 0], ["Sr", "2f", 0.25, 0.5, 0.3469], ["Rh", "2e", 0.25, 0, 0.6925], ["Rh", "4j", 0.0613, 0.5, 0.6691], ["Ge", "2c", 0, 0, 0.5], ["Ge", "2f", 0.25, 0.5, 0.8778]], "relaxed_in": "r²SCAN", "before_relaxation": {"source": "a calculated one, made by putting other elements into a structure from the Materials Project or the Crystallography Open Database and relaxing it with the learned potential PET-OMat", "space_group": "Pmma", "cell": {"a": 10.182, "b": 4.178, "c": 7.296}, "sites": [["Sr", "2a", 0, 0, 0], ["Sr", "2f", 0.25, 0.5, 0.3437], ["Rh", "2e", 0.25, 0, 0.6876], ["Rh", "4j", 0.0593, 0.5, 0.6695], ["Ge", "2c", 0, 0, 0.5], ["Ge", "2f", 0.25, 0.5, 0.8756]]}}, "values": {"formation_energy_eV_per_atom": -0.633, "energy_above_hull_meV_per_atom": 70, "cohesive_energy_eV_per_atom": 4.59, "band_gap_eV": 0.0, "states_at_fermi_level_per_eV_per_atom": 0.5, "unenhanced_sommerfeld_coefficient_mJ_per_K2_per_mol_of_atoms": 1.17, "density_g_per_cm3": 6.87, "volume_Å3_per_atom": 21.73, "magnetic_order": "none", "dimensions_of_bonding": 3, "is_polar": false, "nearest_neighbours_Å": {"Rh–Ge": 2.44, "Sr–Rh": 3.04}, "neighbours": {"Sr1": "6 Rh (4 at 3.24 and 2 at 3.38 Å), 6 Ge (4 at 3.37 and 2 at 3.67 Å) and 6 Sr (2 at 4.11 and 4 at 4.13 Å)", "Sr2": "6 Rh (2 at 3.04, 2 at 3.14 and 2 at 3.27 Å), 5 Ge at 3.44 Å and 6 Sr (2 at 4.11 and 4 at 4.13 Å) [1 more Ge at 3.90 Å]", "Rh1": "4 Ge (2 at 2.47 and 2 at 2.89 Å, the nearest two 113° apart), 4 Rh at 2.81 Å and 4 Sr (2 at 3.27 and 2 at 3.38 Å)", "Rh2": "3 Ge (1 at 2.44 and 2 at 2.48 Å), 3 Rh (1 at 2.77 and 2 at 2.81 Å) and 4 Sr (1 at 3.04, 1 at 3.14 and 2 at 3.24 Å)", "Ge1": "6 Rh (4 at 2.48 and 2 at 2.89 Å) and 6 Sr (4 at 3.44 and 2 at 3.67 Å)", "Ge2": "4 Rh (2 at 2.44 and 2 at 2.47 Å) and 5 Sr (4 at 3.37 and 1 at 3.44 Å) [1 more Sr at 3.90 Å]"}, "lowest_mixture_of_other_formulas": [{"formula": "Sr2Rh2Ge", "space_group": "Fdd2", "share_of_atoms": 0.357, "formation_energy_eV_per_atom": -0.595, "structure_is_by_analogy": true}, {"formula": "SrRh2Ge2", "space_group": "I4/mmm", "share_of_atoms": 0.357, "formation_energy_eV_per_atom": -0.85, "structure_is_from": "the Materials Project"}, {"formula": "SrRh2Ge", "space_group": "Cmcm", "share_of_atoms": 0.286, "formation_energy_eV_per_atom": -0.657, "structure_is_by_analogy": true}], "energy_above_that_mixture_meV_per_atom": 70}, "notes_on_the_results": {"notes": ["No lower state came from starting with parallel or opposed spins."]}, "run_times": {"relaxation_and_ground_state": ["The learned potential PET-MAD, first guess at the structure, which DFT may not use (14 atoms): 11 s on 4 vCPUs (AMD EPYC).", "r²SCAN single point, 3 runs (14 atoms): from 13 s (36 k-points, spin-polarised) to 13 s (144 k-points, light settings) on 4 vCPUs (AMD EPYC), summing to 39 s.", "r²SCAN single point, 9 runs: from 7 s (14 atoms, 120 k-points, spin-polarised, light settings) to 25 s (28 atoms, 60 k-points, spin-polarised, light settings) on 16 vCPUs, summing to 2.6 min.", "r²SCAN relaxation (14 atoms, 126 k-points, 5 steps): 11 s on 16 vCPUs (AMD EPYC).", "r²SCAN single point with band energies (14 atoms, 144 k-points, bands at 162 k-points): 17 s on 16 vCPUs (Intel Xeon).", "Together these used 52 vCPU-minutes."]}}